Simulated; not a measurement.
{"formula": "Ca4Ag3Bi8", "space_group": "P-4m2", "property": "plasma frequency and Fermi velocity", "method": {"name": "r²SCAN+rVV10", "program": "The DFT code and BoltzTraP2 26.3.1", "known_error": "In our tests on 28 metals, its plasma frequencies missed the measured ones by 13% in the median and were mostly too high, most of all in the magnets Fe and FeSn, at 1.7 and 2.6 times the measured."}, "notes": ["BoltzTraP2 interpolated the bands from 891 irreducible k-points. The sums over the Fermi surface are at 300 K, without spin–orbit coupling. The plasma frequency is Drude's, unscreened. All electrons are taken to have one mean free path λ, which isn't calculated. Correlations that make electrons heavier are left out."], "values": {"plasma_frequency_eV": 4.32, "rms_fermi_velocity_1e5_m_per_s": 6.12, "resistivity_times_mean_free_path_1e-16_ohm_m2": 18.0, "lowest_plasma_frequency_eV": 2.69, "highest_plasma_frequency_eV": 4.94, "resistivity_times_mean_free_path_along_best_axis_1e-16_ohm_m2": 14.5, "resistivity_times_mean_free_path_along_worst_axis_1e-16_ohm_m2": 35.1}, "structure": {"cell": {"a": 4.62, "c": 19.624}, "sites": [["Ca", "2g", 0, 0.5, 0.1223], ["Ca", "2g", 0, 0.5, 0.6112], ["Ag", "1a", 0, 0, 0], ["Ag", "1b", 0.5, 0.5, 0], ["Ag", "1c", 0.5, 0.5, 0.5], ["Bi", "2e", 0, 0, 0.2578], ["Bi", "2f", 0.5, 0.5, 0.2549], ["Bi", "2g", 0, 0.5, 0.417], ["Bi", "2g", 0, 0.5, 0.9065]], "relaxed_in": "r²SCAN+rVV10", "starting_structure": "a calculated one from the Alexandria database"}, "ground_state": {"method": "r²SCAN+rVV10", "program": "dft", "energy_above_hull_meV_per_atom": 85, "magnetic_order": "none"}, "notes_on_the_results": {"notes": ["The plasma frequency is 4.94 eV in the ab plane and 2.69 along c, with a root mean square of 4.32. On their own k-mesh, these sums have 0.53 states per eV and atom at the Fermi level.", "The resistivity times λ is 14.5 × 10⁻¹⁶ Ω m² in the ab plane and 35.1 along c, with a harmonic mean of 18.0."]}, "run_times": {"this_property": ["r²SCAN+rVV10 single point with band energies, 9 runs (15 atoms, 100 k-points): from 27 s (bands at 30 k-points) to 3.2 min (bands at 891 k-points) on 16 vCPUs, summing to 14 min.", "BoltzTraP2, band interpolation and Boltzmann transport, 5 runs (15 atoms, 10 bands): from 4 s (30 irreducible k-points) to 13 s (891 irreducible k-points) on 4 vCPUs (AMD EPYC), summing to 31 s.", "Together these used 3.9 vCPU-hours."]}}